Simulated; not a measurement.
{"material": "amorphous Si₀.₈Zr₀.₂O₂ on 4H-SiC", "family": "amorphous insulators on GaN and silicon carbide", "design": {"channel": "4H-SiC", "host": "Si", "guest": "Zr", "share": 0.2, "nitrogen": 0}, "what": "one periodic stack of amorphous Si₀.₈Zr₀.₂O₂ and 4H-SiC(0001), with two interfaces", "formula": "Zr7C120H24O82Si148", "method": "Quenched from the melt with the learned potential PET-MAD, and partly relaxed in r²SCAN with the channel's inner planes held. The barriers use this stack's line-up, HSE06 edges for the channel, and dielectric-dependent PBE0 edges for the vibrating glass. The channel is two mirrored halves, whose backs are capped with hydrogen and face each other across a gap.", "check_against_measurements": {"summary": "Barriers for holes were compared with 18 photoemission values from three groups, mostly of simple oxides on GaN. A change of insulator within one group's values was 0.63 eV off, against 1.03 eV for predicting no change, but among the metal oxides alone it was hardly better than predicting no change. Barriers for electrons failed the same check (1.6 eV off, no better than no change), and oxynitrides, the interface's own dipole and the other properties are unchecked.", "properties": {"barrier for holes": {"bar": "missed, with an error in a change of 0.63 eV, where 0.5 was allowed and predicting no change gives 1.03", "least_change_taken_as_resolved": "0.65 eV"}}, "failed": {"barrier for electrons": "an error in a change of 1.63 eV, against a bar of 0.50 and 1.60 for predicting no change"}}, "known_limit": "Against 12 measured cases on GaN and SiC, ten of this method's conduction edges were within about 0.8 eV, as often high as low. MgO's was about 3 eV too low, and that of an oxide of Al and Ti 1.5 eV too high. So a change in the barrier for electrons between insulators was no better than predicting none.", "caveats": ["By our own rule, a cell is partly crystallised if its cations' strongest Bragg peak is over half a perfect crystal's. Glassy ones have 0.15 to 0.4 of it, and some lie between.", "The hybrid's gaps of these glasses can miss those of real films by about 2 eV either way. Silica's is 9.9 eV against a measured 8.9 (Afanas'ev and Stesmans, 2000), and MgO's barriers on GaN are 2.3 eV for holes and 0.1 for electrons, against a measured 1.2 and 2.8 (Supardan and colleagues, 2019)."], "against_photoemission": "This very pair wasn't compared. In the check's SiO₂ on 4H-SiC, the insulator's conduction edge over the channel's valence edge is 0.13 eV above one group's measured value, and the barrier for holes is 0.88 eV above one group's measured value. This design may miss by another amount.", "quench_ps": 13.8, "partly_crystallised": false, "strongest_bragg_peak_of_the_cations": 0.218, "barriers_ev": {"electrons": 2.311, "holes": 3.532}, "r2scan_gap_at_one_k_point_ev": 2.803, "largest_force_left_ev_angstrom": 0.05, "structure_from_learned_potential": {"lattice_angstrom": [[9.228, 5.328, 0.0], [-9.228, 5.328, 0.0], [0.0, 0.0, 45.684]], "sites_fractional": [["Si", 0.9975, 0.4997, 0.5973], ["Si", 0.1612, 0.8273, 0.6028], ["Si", 0.9986, 0.0035, 0.6015], ["Si", 0.1685, 0.3445, 0.6005], ["Si", 0.3328, 0.6693, 0.5975], ["Si", 0.3364, 0.1685, 0.601], ["Si", 0.4985, 0.5023, 0.5989], ["Si", 0.6646, 0.8352, 0.5992], ["Si", 0.4987, 0.0018, 0.5995], ["Si", 0.666, 0.3315, 0.5985], ["Si", 0.8215, 0.6598, 0.6019], ["Si", 0.8358, 0.1671, 0.5998], ["C", 0.1646, 0.6683, 0.585], ["C", 0.3279, 0.9971, 0.5872], ["C", 0.1685, 0.1719, 0.5888], ["C", 0.3338, 0.5025, 0.585], ["C", 0.4993, 0.8364, 0.5859], ["C", 0.4996, 0.3342, 0.5857], ["C", 0.6646, 0.6686, 0.5857], ["C", 0.8335, 0.0003, 0.586], ["C", 0.668, 0.1657, 0.5857], ["C", 0.8305, 0.5002, 0.5862], ["C", 0.9952, 0.8314, 0.5895], ["C", 0.9994, 0.3332, 0.5852], ["Si", 0.1664, 0.6678, 0.5443], ["Si", 0.3316, 0.9989, 0.5454], ["Si", 0.1672, 0.1679, 0.5457], ["Si", 0.3332, 0.4999, 0.5442], ["Si", 0.5, 0.8341, 0.5445], ["Si", 0.4996, 0.3332, 0.5446], ["Si", 0.6667, 0.6672, 0.5447], ["Si", 0.8335, 1.0, 0.5448], ["Si", 0.6671, 0.1664, 0.5446], ["Si", 0.8326, 0.5003, 0.5447], ["Si", 0.999, 0.8328, 0.5461], ["Si", 0.9999, 0.3329, 0.5444], ["C", 0.1667, 0.5, 0.5311], ["C", 0.3333, 0.8333, 0.5311], ["C", 0.1667, 1.0, 0.5311], ["C", 0.3333, 0.3333, 0.5311], ["C", 0.5, 0.6667, 0.5311], ["C", 0.5, 0.1667, 0.5311], ["C", 0.6667, 0.5, 0.5311], ["C", 0.8333, 0.8333, 0.5311], ["C", 0.6667, 1.0, 0.5311], ["C", 0.8333, 0.3333, 0.5311], ["C", 0.0, 0.6667, 0.5311], ["C", 0.0, 0.1667, 0.5311], ["Si", 0.1667, 0.5, 0.4896], ["Si", 0.3333, 0.8333, 0.4896], ["Si", 0.1667, 1.0, 0.4896], ["Si", 0.3333, 0.3333, 0.4896], ["Si", 0.5, 0.6667, 0.4896], ["Si", 0.5, 0.1667, 0.4896], ["Si", 0.6667, 0.5, 0.4896], ["Si", 0.8333, 0.8333, 0.4896], ["Si", 0.6667, 1.0, 0.4896], ["Si", 0.8333, 0.3333, 0.4896], ["Si", 0.0, 0.6667, 0.4896], ["Si", 0.0, 0.1667, 0.4896], ["C", 0.1667, 0.6667, 0.4758], ["C", 0.3333, 0.0, 0.4758], ["C", 0.1667, 0.1667, 0.4758], ["C", 0.3333, 0.5, 0.4758], ["C", 0.5, 0.8333, 0.4758], ["C", 0.5, 0.3333, 0.4758], ["C", 0.6667, 0.6667, 0.4758], ["C", 0.8333, 0.0, 0.4758], ["C", 0.6667, 0.1667, 0.4758], ["C", 0.8333, 0.5, 0.4758], ["C", 0.0, 0.8333, 0.4758], ["C", 0.0, 0.3333, 0.4758], ["Si", 0.1667, 0.6667, 0.4345], ["Si", 0.3333, 0.0, 0.4345], ["Si", 0.1667, 0.1667, 0.4345], ["Si", 0.3333, 0.5, 0.4345], ["Si", 0.5, 0.8333, 0.4345], ["Si", 0.5, 0.3333, 0.4345], ["Si", 0.6667, 0.6667, 0.4345], ["Si", 0.8333, 0.0, 0.4345], ["Si", 0.6667, 0.1667, 0.4345], ["Si", 0.8333, 0.5, 0.4345], ["Si", 0.0, 0.8333, 0.4345], ["Si", 0.0, 0.3333, 0.4345], ["C", 1.0, 0.5, 0.4209], ["C", 0.1667, 0.8333, 0.4209], ["C", 0.0, 0.0, 0.4209], ["C", 0.1667, 0.3333, 0.4209], ["C", 0.3333, 0.6667, 0.4209], ["C", 0.3333, 0.1667, 0.4209], ["C", 0.5, 0.5, 0.4209], ["C", 0.6667, 0.8333, 0.4209], ["C", 0.5, 1.0, 0.4209], ["C", 0.6667, 0.3333, 0.4209], ["C", 0.8333, 0.6667, 0.4209], ["C", 0.8333, 0.1667, 0.4209], ["Si", 1.0, 0.5, 0.3794], ["Si", 0.1667, 0.8333, 0.3794], ["Si", 0.0, 0.0, 0.3794], ["Si", 0.1667, 0.3333, 0.3794], ["Si", 0.3333, 0.6667, 0.3794], ["Si", 0.3333, 0.1667, 0.3794], ["Si", 0.5, 0.5, 0.3794], ["Si", 0.6667, 0.8333, 0.3794], ["Si", 0.5, 1.0, 0.3794], ["Si", 0.6667, 0.3333, 0.3794], ["Si", 0.8333, 0.6667, 0.3794], ["Si", 0.8333, 0.1667, 0.3794], ["C", 0.1667, 0.6667, 0.3656], ["C", 0.3333, 0.0, 0.3656], ["C", 0.1667, 0.1667, 0.3656], ["C", 0.3333, 0.5, 0.3656], ["C", 0.5, 0.8333, 0.3656], ["C", 0.5, 0.3333, 0.3656], ["C", 0.6667, 0.6667, 0.3656], ["C", 0.8333, 0.0, 0.3656], ["C", 0.6667, 0.1667, 0.3656], ["C", 0.8333, 0.5, 0.3656], ["C", 0.0, 0.8333, 0.3656], ["C", 0.0, 0.3333, 0.3656], ["H", 0.1667, 0.6667, 0.3422], ["H", 0.3333, 0.0, 0.3422], ["H", 0.1667, 0.1667, 0.3422], ["H", 0.3333, 0.5, 0.3422], ["H", 0.5, 0.8333, 0.3422], ["H", 0.5, 0.3333, 0.3422], ["H", 0.6667, 0.6667, 0.3422], ["H", 0.8333, 0.0, 0.3422], ["H", 0.6667, 0.1667, 0.3422], ["H", 0.8333, 0.5, 0.3422], ["H", 0.0, 0.8333, 0.3422], ["H", 0.0, 0.3333, 0.3422], ["Si", 0.0025, 0.5057, 0.0016], ["Si", 0.1746, 0.8411, 0.0003], ["Si", 0.0134, 0.0108, 0.9994], ["Si", 0.1703, 0.3349, 0.0019], ["Si", 0.3287, 0.6646, 0.9982], ["Si", 0.3414, 0.1743, 0.0019], ["Si", 0.5105, 0.5051, 0.9987], ["Si", 0.664, 0.8399, 0.9961], ["Si", 0.5039, 0.0051, 0.0004], ["Si", 0.6724, 0.3382, 0.0011], ["Si", 0.8379, 0.6725, 0.0008], ["Si", 0.837, 0.1725, 0.9995], ["C", 0.1698, 0.6715, 0.0142], ["C", 0.3383, 0.0064, 0.0145], ["C", 0.1731, 0.1719, 0.0159], ["C", 0.3397, 0.5036, 0.0122], ["C", 0.4973, 0.8329, 0.0126], ["C", 0.5068, 0.3396, 0.0145], ["C", 0.6703, 0.675, 0.0127], ["C", 0.8378, 0.0036, 0.0112], ["C", 0.6717, 0.1713, 0.014], ["C", 0.8368, 0.5051, 0.0149], ["C", 0.0053, 0.8395, 0.0128], ["C", 0.0037, 0.3375, 0.014], ["Si", 0.1677, 0.6679, 0.0552], ["Si", 0.3341, 0.0009, 0.0554], ["Si", 0.1674, 0.1672, 0.056], ["Si", 0.3353, 0.5012, 0.0546], ["Si", 0.4992, 0.8325, 0.0543], ["Si", 0.5012, 0.3347, 0.0554], ["Si", 0.6668, 0.6686, 0.0544], ["Si", 0.8337, 1.0, 0.054], ["Si", 0.6676, 0.1675, 0.0552], ["Si", 0.8337, 0.5007, 0.0556], ["Si", 0.0007, 0.8345, 0.0548], ["Si", 0.0002, 0.3335, 0.0553], ["C", 0.1667, 0.5, 0.0688], ["C", 0.3333, 0.8333, 0.0688], ["C", 0.1667, 1.0, 0.0688], ["C", 0.3333, 0.3333, 0.0688], ["C", 0.5, 0.6667, 0.0688], ["C", 0.5, 0.1667, 0.0688], ["C", 0.6667, 0.5, 0.0688], ["C", 0.8333, 0.8333, 0.0688], ["C", 0.6667, 1.0, 0.0688], ["C", 0.8333, 0.3333, 0.0688], ["C", 0.0, 0.6667, 0.0688], ["C", 0.0, 0.1667, 0.0688], ["Si", 0.1667, 0.5, 0.1102], ["Si", 0.3333, 0.8333, 0.1102], ["Si", 0.1667, 1.0, 0.1102], ["Si", 0.3333, 0.3333, 0.1102], ["Si", 0.5, 0.6667, 0.1102], ["Si", 0.5, 0.1667, 0.1102], ["Si", 0.6667, 0.5, 0.1102], ["Si", 0.8333, 0.8333, 0.1102], ["Si", 0.6667, 1.0, 0.1102], ["Si", 0.8333, 0.3333, 0.1102], ["Si", 0.0, 0.6667, 0.1102], ["Si", 0.0, 0.1667, 0.1102], ["C", 0.1667, 0.6667, 0.124], ["C", 0.3333, 0.0, 0.124], ["C", 0.1667, 0.1667, 0.124], ["C", 0.3333, 0.5, 0.124], ["C", 0.5, 0.8333, 0.124], ["C", 0.5, 0.3333, 0.124], ["C", 0.6667, 0.6667, 0.124], ["C", 0.8333, 0.0, 0.124], ["C", 0.6667, 0.1667, 0.124], ["C", 0.8333, 0.5, 0.124], ["C", 0.0, 0.8333, 0.124], ["C", 0.0, 0.3333, 0.124], ["Si", 0.1667, 0.6667, 0.1654], ["Si", 0.3333, 0.0, 0.1654], ["Si", 0.1667, 0.1667, 0.1654], ["Si", 0.3333, 0.5, 0.1654], ["Si", 0.5, 0.8333, 0.1654], ["Si", 0.5, 0.3333, 0.1654], ["Si", 0.6667, 0.6667, 0.1654], ["Si", 0.8333, 0.0, 0.1654], ["Si", 0.6667, 0.1667, 0.1654], ["Si", 0.8333, 0.5, 0.1654], ["Si", 0.0, 0.8333, 0.1654], ["Si", 0.0, 0.3333, 0.1654], ["C", 1.0, 0.5, 0.179], ["C", 0.1667, 0.8333, 0.179], ["C", 0.0, 0.0, 0.179], ["C", 0.1667, 0.3333, 0.179], ["C", 0.3333, 0.6667, 0.179], ["C", 0.3333, 0.1667, 0.179], ["C", 0.5, 0.5, 0.179], ["C", 0.6667, 0.8333, 0.179], ["C", 0.5, 1.0, 0.179], ["C", 0.6667, 0.3333, 0.179], ["C", 0.8333, 0.6667, 0.179], ["C", 0.8333, 0.1667, 0.179], ["Si", 1.0, 0.5, 0.2205], ["Si", 0.1667, 0.8333, 0.2205], ["Si", 0.0, 0.0, 0.2205], ["Si", 0.1667, 0.3333, 0.2205], ["Si", 0.3333, 0.6667, 0.2205], ["Si", 0.3333, 0.1667, 0.2205], ["Si", 0.5, 0.5, 0.2205], ["Si", 0.6667, 0.8333, 0.2205], ["Si", 0.5, 1.0, 0.2205], ["Si", 0.6667, 0.3333, 0.2205], ["Si", 0.8333, 0.6667, 0.2205], ["Si", 0.8333, 0.1667, 0.2205], ["C", 0.1667, 0.6667, 0.2343], ["C", 0.3333, 0.0, 0.2343], ["C", 0.1667, 0.1667, 0.2343], ["C", 0.3333, 0.5, 0.2343], ["C", 0.5, 0.8333, 0.2343], ["C", 0.5, 0.3333, 0.2343], ["C", 0.6667, 0.6667, 0.2343], ["C", 0.8333, 0.0, 0.2343], ["C", 0.6667, 0.1667, 0.2343], ["C", 0.8333, 0.5, 0.2343], ["C", 0.0, 0.8333, 0.2343], ["C", 0.0, 0.3333, 0.2343], ["H", 0.1667, 0.6667, 0.2577], ["H", 0.3333, 0.0, 0.2577], ["H", 0.1667, 0.1667, 0.2577], ["H", 0.3333, 0.5, 0.2577], ["H", 0.5, 0.8333, 0.2577], ["H", 0.5, 0.3333, 0.2577], ["H", 0.6667, 0.6667, 0.2577], ["H", 0.8333, 0.0, 0.2577], ["H", 0.6667, 0.1667, 0.2577], ["H", 0.8333, 0.5, 0.2577], ["H", 0.0, 0.8333, 0.2577], ["H", 0.0, 0.3333, 0.2577], ["O", 0.0569, 0.1571, 0.7343], ["Zr", 0.5693, 0.3302, 0.7189], ["O", 0.7267, 0.506, 0.9171], ["O", 0.0211, 0.0141, 0.8744], ["O", 0.8397, 0.2829, 0.8177], ["O", 0.9173, 0.4047, 0.7685], ["O", 0.7693, 0.4827, 0.7998], ["O", 0.904, 0.8082, 0.7338], ["O", 0.0459, 0.2225, 0.6793], ["O", 0.7115, 0.1091, 0.9034], ["O", 0.255, 0.416, 0.7158], ["O", 0.3697, 0.9385, 0.9177], ["O", 0.5608, 0.1349, 0.7366], ["Si", 0.2052, 0.1965, 0.9516], ["O", 0.285, 0.3706, 0.7716], ["Zr", 0.9217, 0.2135, 0.9246], ["O", 0.6744, 0.2637, 0.8658], ["O", 0.5029, 0.0246, 0.6353], ["Si", 0.087, 0.2899, 0.7115], ["O", 0.3172, 0.6625, 0.633], ["O", 0.1697, 0.3172, 0.9659], ["Zr", 0.115, 0.7087, 0.8479], ["O", 0.1036, 0.9126, 0.9164], ["O", 0.6534, 0.3112, 0.6341], ["Si", 0.166, 0.5321, 0.6468], ["Si", 0.7447, 0.113, 0.8072], ["Si", 0.5123, 0.1732, 0.6488], ["O", 0.1962, 0.2889, 0.863], ["O", 0.7805, 0.6252, 0.6369], ["O", 0.3849, 0.5182, 0.8872], ["O", 0.5723, 0.8007, 0.7928], ["Si", 0.9673, 0.926, 0.9046], ["Si", 0.745, 0.1585, 0.8681], ["O", 0.826, 0.066, 0.7844], ["Si", 0.8912, 0.4364, 0.8014], ["O", 0.5311, 0.1578, 0.6835], ["O", 0.9936, 0.3694, 0.7188], ["Zr", 0.4555, 0.9618, 0.7049], ["O", 0.0315, 0.562, 0.818], ["Si", 0.1281, 0.7482, 0.6732], ["O", 0.3417, 0.1922, 0.9659], ["Si", 0.9906, 0.9359, 0.8147], ["O", 0.841, 0.1849, 0.9637], ["Si", 0.5833, 0.3484, 0.8589], ["O", 0.0499, 0.9878, 0.7809], ["O", 0.1579, 0.6087, 0.677], ["O", 0.2919, 0.6364, 0.9621], ["Si", 0.3215, 0.3454, 0.8878], ["O", 0.0767, 0.8629, 0.8302], ["Si", 0.5981, 0.4269, 0.7971], ["O", 0.6986, 0.044, 0.8412], ["Si", 0.1377, 0.5608, 0.9423], ["O", 0.5011, 0.511, 0.6344], ["O", 0.642, 0.85, 0.961], ["Si", 0.9069, 0.6699, 0.7204], ["O", 0.8273, 0.6542, 0.965], ["O", 0.5934, 0.089, 0.7937], ["O", 0.8296, 0.7676, 0.8978], ["O", 0.4464, 0.881, 0.7522], ["Si", 0.8063, 0.6099, 0.8888], ["O", 0.5844, 0.5696, 0.8015], ["O", 0.0292, 0.6394, 0.7354], ["O", 0.9959, 0.0231, 0.6372], ["Zr", 0.8917, 0.9744, 0.7516], ["Si", 0.6591, 0.839, 0.6701], ["O", 0.1448, 0.6858, 0.9215], ["Si", 0.5429, 0.7965, 0.758], ["O", 0.5243, 0.3194, 0.8254], ["O", 0.5427, 0.5043, 0.9628], ["O", 0.8526, 0.1647, 0.6357], ["O", 0.0118, 0.5025, 0.6327], ["Si", 0.4296, 0.6774, 0.872], ["O", 0.9595, 0.6313, 0.8771], ["Zr", 0.5521, 0.9317, 0.9298], ["O", 0.3506, 0.2159, 0.7229], ["Si", 0.0331, 0.4952, 0.7436], ["O", 0.2375, 0.2492, 0.9176], ["O", 0.0068, 0.5104, 0.9661], ["O", 0.3662, 0.172, 0.6367], ["O", 0.4604, 0.633, 0.7458], ["O", 0.5127, 0.0156, 0.9657], ["Si", 0.9286, 0.1008, 0.6578], ["O", 0.065, 0.0442, 0.9646], ["O", 0.1942, 0.5522, 0.7564], ["O", 0.658, 0.8425, 0.6345], ["Si", 0.6338, 0.7259, 0.8159], ["O", 0.3379, 0.0415, 0.7746], ["Si", 0.6331, 0.5575, 0.6581], ["O", 0.1723, 0.3867, 0.6359], ["O", 0.5299, 0.8549, 0.6845], ["O", 0.6512, 0.6896, 0.6789], ["O", 0.6808, 0.3605, 0.9653], ["O", 0.523, 0.3406, 0.7671], ["Zr", 0.2698, 0.1806, 0.7612], ["O", 0.8104, 0.981, 0.6799], ["O", 0.0832, 0.4186, 0.9218], ["O", 0.5511, 0.7074, 0.8465], ["Si", 0.4845, 0.0443, 0.7669], ["O", 0.9713, 0.7083, 0.6863], ["O", 0.8128, 0.8217, 0.8158], ["Si", 0.2079, 0.8558, 0.9299], ["O", 0.6913, 0.5224, 0.8627], ["O", 0.1493, 0.8071, 0.6389], ["Si", 0.6915, 0.5065, 0.9512], ["O", 0.2934, 0.6941, 0.8592], ["O", 0.5825, 0.421, 0.6791], ["Si", 0.302, 0.4918, 0.7484], ["O", 0.7561, 0.5187, 0.7248], ["O", 0.1893, 0.8536, 0.9652], ["O", 0.4449, 0.3023, 0.8804], ["O", 0.921, 0.0302, 0.9217], ["O", 0.9249, 0.2117, 0.8718], ["O", 0.0155, 0.0958, 0.8255], ["Si", 0.0368, 0.1548, 0.8583], ["O", 0.2571, 0.8767, 0.6925], ["O", 0.5102, 0.7902, 0.8983], ["O", 0.6853, 0.8874, 0.7388]]}, "structure_after_r2scan": {"lattice_angstrom": [[9.228, 5.328, 0.0], [-9.228, 5.328, 0.0], [0.0, 0.0, 45.684]], "sites_fractional": [["Si", 0.9971, 0.4976, 0.5973], ["Si", 0.1603, 0.8248, 0.6027], ["Si", 0.9975, 0.0005, 0.6012], ["Si", 0.1674, 0.3415, 0.6004], ["Si", 0.3321, 0.6669, 0.5975], ["Si", 0.3355, 0.1663, 0.6009], ["Si", 0.4975, 0.4998, 0.5988], ["Si", 0.6636, 0.8326, 0.599], ["Si", 0.498, 0.9997, 0.5994], ["Si", 0.6654, 0.3294, 0.5985], ["Si", 0.8204, 0.6571, 0.6018], ["Si", 0.835, 0.1647, 0.5998], ["C", 0.1641, 0.6664, 0.585], ["C", 0.3271, 0.9951, 0.5872], ["C", 0.1676, 0.1694, 0.5888], ["C", 0.3331, 0.5003, 0.585], ["C", 0.4985, 0.8344, 0.5859], ["C", 0.499, 0.3325, 0.5857], ["C", 0.6638, 0.6665, 0.5856], ["C", 0.8324, 0.998, 0.5859], ["C", 0.6676, 0.164, 0.5857], ["C", 0.8302, 0.4982, 0.5863], ["C", 0.9944, 0.8291, 0.5896], ["C", 0.9982, 0.331, 0.5852], ["Si", 0.1664, 0.6674, 0.5444], ["Si", 0.3314, 0.9984, 0.5454], ["Si", 0.1672, 0.1676, 0.5457], ["Si", 0.3331, 0.4995, 0.5443], ["Si", 0.4997, 0.8338, 0.5445], ["Si", 0.4995, 0.333, 0.5447], ["Si", 0.6666, 0.6668, 0.5447], ["Si", 0.8332, 0.9995, 0.5448], ["Si", 0.6673, 0.166, 0.5446], ["Si", 0.8325, 0.4998, 0.5447], ["Si", 0.9986, 0.8321, 0.5461], ["Si", 0.9997, 0.3324, 0.5444], ["C", 0.1667, 0.5, 0.5311], ["C", 0.3333, 0.8333, 0.5311], ["C", 0.1667, 1.0, 0.5311], ["C", 0.3333, 0.3333, 0.5311], ["C", 0.5, 0.6667, 0.5311], ["C", 0.5, 0.1667, 0.5311], ["C", 0.6667, 0.5, 0.5311], ["C", 0.8333, 0.8333, 0.5311], ["C", 0.6667, 1.0, 0.5311], ["C", 0.8333, 0.3333, 0.5311], ["C", 0.0, 0.6667, 0.5311], ["C", 0.0, 0.1667, 0.5311], ["Si", 0.1667, 0.5, 0.4896], ["Si", 0.3333, 0.8333, 0.4896], ["Si", 0.1667, 1.0, 0.4896], ["Si", 0.3333, 0.3333, 0.4896], ["Si", 0.5, 0.6667, 0.4896], ["Si", 0.5, 0.1667, 0.4896], ["Si", 0.6667, 0.5, 0.4896], ["Si", 0.8333, 0.8333, 0.4896], ["Si", 0.6667, 1.0, 0.4896], ["Si", 0.8333, 0.3333, 0.4896], ["Si", 0.0, 0.6667, 0.4896], ["Si", 0.0, 0.1667, 0.4896], ["C", 0.1667, 0.6667, 0.4758], ["C", 0.3333, 0.0, 0.4758], ["C", 0.1667, 0.1667, 0.4758], ["C", 0.3333, 0.5, 0.4758], ["C", 0.5, 0.8333, 0.4758], ["C", 0.5, 0.3333, 0.4758], ["C", 0.6667, 0.6667, 0.4758], ["C", 0.8333, 0.0, 0.4758], ["C", 0.6667, 0.1667, 0.4758], ["C", 0.8333, 0.5, 0.4758], ["C", 0.0, 0.8333, 0.4758], ["C", 0.0, 0.3333, 0.4758], ["Si", 0.1667, 0.6667, 0.4345], ["Si", 0.3333, 0.0, 0.4345], ["Si", 0.1667, 0.1667, 0.4345], ["Si", 0.3333, 0.5, 0.4345], ["Si", 0.5, 0.8333, 0.4345], ["Si", 0.5, 0.3333, 0.4345], ["Si", 0.6667, 0.6667, 0.4345], ["Si", 0.8333, 0.0, 0.4345], ["Si", 0.6667, 0.1667, 0.4345], ["Si", 0.8333, 0.5, 0.4345], ["Si", 0.0, 0.8333, 0.4345], ["Si", 0.0, 0.3333, 0.4345], ["C", 1.0, 0.5, 0.4209], ["C", 0.1667, 0.8333, 0.4209], ["C", 0.0, 0.0, 0.4209], ["C", 0.1667, 0.3333, 0.4209], ["C", 0.3333, 0.6667, 0.4209], ["C", 0.3333, 0.1667, 0.4209], ["C", 0.5, 0.5, 0.4209], ["C", 0.6667, 0.8333, 0.4209], ["C", 0.5, 1.0, 0.4209], ["C", 0.6667, 0.3333, 0.4209], ["C", 0.8333, 0.6667, 0.4209], ["C", 0.8333, 0.1667, 0.4209], ["Si", 1.0, 0.5, 0.3794], ["Si", 0.1667, 0.8333, 0.3794], ["Si", 0.0, 0.0, 0.3794], ["Si", 0.1667, 0.3333, 0.3794], ["Si", 0.3333, 0.6667, 0.3794], ["Si", 0.3333, 0.1667, 0.3794], ["Si", 0.5, 0.5, 0.3794], ["Si", 0.6667, 0.8333, 0.3794], ["Si", 0.5, 1.0, 0.3794], ["Si", 0.6667, 0.3333, 0.3794], ["Si", 0.8333, 0.6667, 0.3794], ["Si", 0.8333, 0.1667, 0.3794], ["C", 0.1667, 0.6667, 0.3656], ["C", 0.3333, 0.0, 0.3656], ["C", 0.1667, 0.1667, 0.3656], ["C", 0.3333, 0.5, 0.3656], ["C", 0.5, 0.8333, 0.3656], ["C", 0.5, 0.3333, 0.3656], ["C", 0.6667, 0.6667, 0.3656], ["C", 0.8333, 0.0, 0.3656], ["C", 0.6667, 0.1667, 0.3656], ["C", 0.8333, 0.5, 0.3656], ["C", 0.0, 0.8333, 0.3656], ["C", 0.0, 0.3333, 0.3656], ["H", 0.1667, 0.6667, 0.3422], ["H", 0.3333, 0.0, 0.3422], ["H", 0.1667, 0.1667, 0.3422], ["H", 0.3333, 0.5, 0.3422], ["H", 0.5, 0.8333, 0.3422], ["H", 0.5, 0.3333, 0.3422], ["H", 0.6667, 0.6667, 0.3422], ["H", 0.8333, 0.0, 0.3422], ["H", 0.6667, 0.1667, 0.3422], ["H", 0.8333, 0.5, 0.3422], ["H", 0.0, 0.8333, 0.3422], ["H", 0.0, 0.3333, 0.3422], ["Si", 0.9999, 0.5017, 0.0018], ["Si", 0.1711, 0.8365, 0.0003], ["Si", 0.0098, 0.0074, 0.9995], ["Si", 0.1695, 0.3325, 0.002], ["Si", 0.3256, 0.6608, 0.9982], ["Si", 0.3389, 0.1703, 0.0019], ["Si", 0.5073, 0.5016, 0.999], ["Si", 0.6607, 0.8347, 0.9965], ["Si", 0.5015, 0.0018, 0.0001], ["Si", 0.6698, 0.335, 0.0013], ["Si", 0.835, 0.6686, 0.0006], ["Si", 0.835, 0.1689, 0.9997], ["C", 0.1672, 0.6681, 0.0141], ["C", 0.3358, 0.0025, 0.0141], ["C", 0.1709, 0.1688, 0.0158], ["C", 0.3379, 0.5014, 0.0124], ["C", 0.4949, 0.83, 0.0126], ["C", 0.5039, 0.3359, 0.0146], ["C", 0.6683, 0.6717, 0.0128], ["C", 0.835, 0.0, 0.0112], ["C", 0.6694, 0.1683, 0.0138], ["C", 0.835, 0.5022, 0.0149], ["C", 0.0027, 0.8364, 0.0126], ["C", 0.0021, 0.3344, 0.0139], ["Si", 0.1673, 0.6673, 0.0552], ["Si", 0.3338, 0.0002, 0.0552], ["Si", 0.1671, 0.1667, 0.056], ["Si", 0.3351, 0.5009, 0.0546], ["Si", 0.4984, 0.8318, 0.0543], ["Si", 0.5006, 0.3339, 0.0554], ["Si", 0.6665, 0.6679, 0.0544], ["Si", 0.8333, 0.9993, 0.054], ["Si", 0.6672, 0.167, 0.0551], ["Si", 0.8335, 0.5003, 0.0556], ["Si", 0.0001, 0.8338, 0.0547], ["Si", 1.0, 0.3329, 0.0553], ["C", 0.1667, 0.5, 0.0688], ["C", 0.3333, 0.8333, 0.0688], ["C", 0.1667, 1.0, 0.0688], ["C", 0.3333, 0.3333, 0.0688], ["C", 0.5, 0.6667, 0.0688], ["C", 0.5, 0.1667, 0.0688], ["C", 0.6667, 0.5, 0.0688], ["C", 0.8333, 0.8333, 0.0688], ["C", 0.6667, 1.0, 0.0688], ["C", 0.8333, 0.3333, 0.0688], ["C", 0.0, 0.6667, 0.0688], ["C", 0.0, 0.1667, 0.0688], ["Si", 0.1667, 0.5, 0.1102], ["Si", 0.3333, 0.8333, 0.1102], ["Si", 0.1667, 1.0, 0.1102], ["Si", 0.3333, 0.3333, 0.1102], ["Si", 0.5, 0.6667, 0.1102], ["Si", 0.5, 0.1667, 0.1102], ["Si", 0.6667, 0.5, 0.1102], ["Si", 0.8333, 0.8333, 0.1102], ["Si", 0.6667, 1.0, 0.1102], ["Si", 0.8333, 0.3333, 0.1102], ["Si", 0.0, 0.6667, 0.1102], ["Si", 0.0, 0.1667, 0.1102], ["C", 0.1667, 0.6667, 0.124], ["C", 0.3333, 0.0, 0.124], ["C", 0.1667, 0.1667, 0.124], ["C", 0.3333, 0.5, 0.124], ["C", 0.5, 0.8333, 0.124], ["C", 0.5, 0.3333, 0.124], ["C", 0.6667, 0.6667, 0.124], ["C", 0.8333, 0.0, 0.124], ["C", 0.6667, 0.1667, 0.124], ["C", 0.8333, 0.5, 0.124], ["C", 0.0, 0.8333, 0.124], ["C", 0.0, 0.3333, 0.124], ["Si", 0.1667, 0.6667, 0.1654], ["Si", 0.3333, 0.0, 0.1654], ["Si", 0.1667, 0.1667, 0.1654], ["Si", 0.3333, 0.5, 0.1654], ["Si", 0.5, 0.8333, 0.1654], ["Si", 0.5, 0.3333, 0.1654], ["Si", 0.6667, 0.6667, 0.1654], ["Si", 0.8333, 0.0, 0.1654], ["Si", 0.6667, 0.1667, 0.1654], ["Si", 0.8333, 0.5, 0.1654], ["Si", 0.0, 0.8333, 0.1654], ["Si", 0.0, 0.3333, 0.1654], ["C", 1.0, 0.5, 0.179], ["C", 0.1667, 0.8333, 0.179], ["C", 0.0, 0.0, 0.179], ["C", 0.1667, 0.3333, 0.179], ["C", 0.3333, 0.6667, 0.179], ["C", 0.3333, 0.1667, 0.179], ["C", 0.5, 0.5, 0.179], ["C", 0.6667, 0.8333, 0.179], ["C", 0.5, 1.0, 0.179], ["C", 0.6667, 0.3333, 0.179], ["C", 0.8333, 0.6667, 0.179], ["C", 0.8333, 0.1667, 0.179], ["Si", 1.0, 0.5, 0.2205], ["Si", 0.1667, 0.8333, 0.2205], ["Si", 0.0, 0.0, 0.2205], ["Si", 0.1667, 0.3333, 0.2205], ["Si", 0.3333, 0.6667, 0.2205], ["Si", 0.3333, 0.1667, 0.2205], ["Si", 0.5, 0.5, 0.2205], ["Si", 0.6667, 0.8333, 0.2205], ["Si", 0.5, 1.0, 0.2205], ["Si", 0.6667, 0.3333, 0.2205], ["Si", 0.8333, 0.6667, 0.2205], ["Si", 0.8333, 0.1667, 0.2205], ["C", 0.1667, 0.6667, 0.2343], ["C", 0.3333, 0.0, 0.2343], ["C", 0.1667, 0.1667, 0.2343], ["C", 0.3333, 0.5, 0.2343], ["C", 0.5, 0.8333, 0.2343], ["C", 0.5, 0.3333, 0.2343], ["C", 0.6667, 0.6667, 0.2343], ["C", 0.8333, 0.0, 0.2343], ["C", 0.6667, 0.1667, 0.2343], ["C", 0.8333, 0.5, 0.2343], ["C", 0.0, 0.8333, 0.2343], ["C", 0.0, 0.3333, 0.2343], ["H", 0.1667, 0.6667, 0.2577], ["H", 0.3333, 0.0, 0.2577], ["H", 0.1667, 0.1667, 0.2577], ["H", 0.3333, 0.5, 0.2577], ["H", 0.5, 0.8333, 0.2577], ["H", 0.5, 0.3333, 0.2577], ["H", 0.6667, 0.6667, 0.2577], ["H", 0.8333, 0.0, 0.2577], ["H", 0.6667, 0.1667, 0.2577], ["H", 0.8333, 0.5, 0.2577], ["H", 0.0, 0.8333, 0.2577], ["H", 0.0, 0.3333, 0.2577], ["O", 0.0511, 0.1387, 0.7343], ["Zr", 0.5639, 0.3181, 0.7184], ["O", 0.7127, 0.4937, 0.9171], ["O", 0.0208, 0.0039, 0.8755], ["O", 0.8338, 0.263, 0.8174], ["O", 0.9053, 0.3896, 0.7683], ["O", 0.7572, 0.4602, 0.8011], ["O", 0.9013, 0.7914, 0.7336], ["O", 0.045, 0.2109, 0.6792], ["O", 0.6997, 0.0898, 0.9035], ["O", 0.2486, 0.398, 0.7167], ["O", 0.3582, 0.9212, 0.9176], ["O", 0.5566, 0.1213, 0.7361], ["Si", 0.2016, 0.191, 0.9519], ["O", 0.2783, 0.351, 0.7724], ["Zr", 0.9124, 0.1942, 0.9246], ["O", 0.6602, 0.2412, 0.8653], ["O", 0.5022, 0.0215, 0.6352], ["Si", 0.0815, 0.2723, 0.7118], ["O", 0.3159, 0.6579, 0.633], ["O", 0.1754, 0.3173, 0.966], ["Zr", 0.1018, 0.6851, 0.8491], ["O", 0.0874, 0.8889, 0.9164], ["O", 0.6521, 0.308, 0.6343], ["Si", 0.1654, 0.5268, 0.6467], ["Si", 0.736, 0.0931, 0.8073], ["Si", 0.5107, 0.1697, 0.6486], ["O", 0.1857, 0.2746, 0.8622], ["O", 0.7774, 0.6188, 0.6368], ["O", 0.3769, 0.4992, 0.8875], ["O", 0.5616, 0.7816, 0.7928], ["Si", 0.9548, 0.9069, 0.9043], ["Si", 0.7317, 0.1366, 0.8684], ["O", 0.8159, 0.0444, 0.7844], ["Si", 0.8811, 0.4167, 0.8017], ["O", 0.528, 0.1509, 0.6834], ["O", 0.9872, 0.3505, 0.7192], ["Zr", 0.4507, 0.9521, 0.704], ["O", 0.0214, 0.5418, 0.8183], ["Si", 0.125, 0.7393, 0.6728], ["O", 0.3372, 0.1847, 0.9657], ["Si", 0.9773, 0.9129, 0.8153], ["O", 0.8389, 0.1767, 0.9636], ["Si", 0.5676, 0.3249, 0.8586], ["O", 0.038, 0.965, 0.7816], ["O", 0.1575, 0.6014, 0.6772], ["O", 0.2864, 0.6292, 0.9619], ["Si", 0.309, 0.326, 0.8875], ["O", 0.0622, 0.8399, 0.8313], ["Si", 0.587, 0.4065, 0.7973], ["O", 0.6867, 0.0235, 0.8411], ["Si", 0.1303, 0.5462, 0.9424], ["O", 0.4983, 0.5051, 0.6344], ["O", 0.635, 0.8386, 0.9613], ["Si", 0.9044, 0.6536, 0.7199], ["O", 0.8211, 0.6481, 0.9647], ["O", 0.5863, 0.0729, 0.7934], ["O", 0.8195, 0.7509, 0.8947], ["O", 0.4428, 0.8666, 0.7515], ["Si", 0.7911, 0.5894, 0.8881], ["O", 0.5731, 0.5493, 0.8013], ["O", 0.0267, 0.6229, 0.7348], ["O", 0.9929, 0.0161, 0.637], ["Zr", 0.8852, 0.9546, 0.7518], ["Si", 0.6561, 0.8309, 0.6698], ["O", 0.1352, 0.6691, 0.9211], ["Si", 0.5353, 0.7787, 0.7579], ["O", 0.5082, 0.2966, 0.8251], ["O", 0.5367, 0.4989, 0.963], ["O", 0.852, 0.1605, 0.6358], ["O", 0.0122, 0.5, 0.6328], ["Si", 0.4184, 0.6567, 0.8723], ["O", 0.942, 0.6018, 0.8772], ["Zr", 0.5394, 0.9125, 0.9304], ["O", 0.3443, 0.1986, 0.7226], ["Si", 0.0251, 0.4767, 0.7439], ["O", 0.2231, 0.2322, 0.9172], ["O", 0.0018, 0.5026, 0.9662], ["O", 0.3652, 0.1687, 0.6367], ["O", 0.4506, 0.6145, 0.7463], ["O", 0.5093, 0.0088, 0.9652], ["Si", 0.9254, 0.0928, 0.6575], ["O", 0.0581, 0.0424, 0.9643], ["O", 0.1837, 0.5299, 0.7576], ["O", 0.6561, 0.8367, 0.6344], ["Si", 0.6211, 0.7046, 0.8159], ["O", 0.3316, 0.0241, 0.7733], ["Si", 0.6301, 0.5502, 0.6578], ["O", 0.1706, 0.3816, 0.636], ["O", 0.5252, 0.8447, 0.6842], ["O", 0.6487, 0.6821, 0.6789], ["O", 0.6765, 0.3557, 0.9656], ["O", 0.5165, 0.3237, 0.7667], ["Zr", 0.2624, 0.1623, 0.7607], ["O", 0.8063, 0.9739, 0.6798], ["O", 0.0733, 0.4017, 0.9222], ["O", 0.5373, 0.6864, 0.8462], ["Si", 0.4801, 0.0294, 0.7663], ["O", 0.9667, 0.6939, 0.6859], ["O", 0.7997, 0.7994, 0.8161], ["Si", 0.1963, 0.8384, 0.93], ["O", 0.6749, 0.4989, 0.8624], ["O", 0.1473, 0.8017, 0.6389], ["Si", 0.684, 0.4998, 0.9514], ["O", 0.2797, 0.6686, 0.8596], ["O", 0.5785, 0.414, 0.6793], ["Si", 0.2935, 0.4723, 0.7495], ["O", 0.7541, 0.5022, 0.7246], ["O", 0.181, 0.8427, 0.965], ["O", 0.4289, 0.2777, 0.88], ["O", 0.9013, 0.0046, 0.9215], ["O", 0.9125, 0.1912, 0.8715], ["O", 0.0006, 0.0721, 0.8261], ["Si", 0.0269, 0.1375, 0.8583], ["O", 0.2515, 0.8689, 0.6925], ["O", 0.4985, 0.7724, 0.8981], ["O", 0.6791, 0.8652, 0.7389]]}, "definitions": "The barrier for holes is the channel's valence edge less the insulator's, and that for electrons is the insulator's conduction edge less the channel's. By our own rule, the glass's valence edge passes over one filled level for every 20 anions, which in oxides usually puts it 0.2 to 0.7 eV under the highest, and with nitrogen can put it further. Its conduction edge passes over up to as many empty levels that are spread over fewer than ten atoms.", "run_times": ["r²SCAN and HSE06 on the channel's crystal (8 atoms): 8 s on 16 vCPUs (Intel Xeon).", "melt, quench and vibrations of the glass with PET-MAD, 6 runs (105 atoms): 2,096 to 2,919 s each on 4 vCPUs (AMD EPYC).", "r²SCAN relaxation of the glass in the DFT code, 6 runs (105 atoms): 147 to 298 s each on 16 vCPUs (AMD EPYC, Intel Xeon).", "levels of the glass in the DFT code, once with HSE06 and twice with dielectric-dependent PBE0, 6 runs (105 atoms): 172 to 448 s each on 16 vCPUs (AMD EPYC, Intel Xeon).", "melt and quench of the insulator on the channel with PET-MAD, 10 runs (285 atoms): 717 to 1,153 s each on 16 vCPUs (AMD EPYC, Intel Xeon).", "r²SCAN relaxation of the stack in the DFT code, 10 runs (381 atoms): 196 to 439 s each on 16 vCPUs (Intel Xeon)."]}